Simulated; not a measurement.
{"formula": "Li2HfTiRh2Sn2", "space_group": "P-4m2", "property": "spin–orbit splittings at the band edges", "method": {"name": "r²SCAN with spin–orbit coupling", "program": "dft", "known_error": "In our tests on 11 semiconductors with no atom heavier than tellurium, r²SCAN's split-off energies were typically 5% under the measured ones (in Carrier and Wei, arXiv:cond-mat/0403409), while its gaps are usually too narrow, and its spin splittings have had only one test against measurement (Sakano et al., arXiv:1205.3005)."}, "notes": ["The bands, and so the gap, were made self-consistent with spin–orbit coupling, with no atom moved.", "Coordinates of k are in the reciprocal axes of the conventional cell.", "The remaining notes are on the crystal's structure and ground state.", "In an intermetallic compound, boride, carbide or silicide of a transition metal, the gap in r²SCAN can be too wide as well as too narrow."], "values": {"r²SCAN_gap_without_the_coupling_eV": 1.27, "r²SCAN_gap_with_the_coupling_eV": 1.26, "valence_top_at": "near k = (0.29, 0, 0)", "conduction_bottom_at": "M", "valence_spin_splitting_meV": 38, "conduction_spin_splitting_meV": 0, "conduction_spin_splitting_coefficient_α_eV_Å": "under 0.05"}, "structure": {"cell": {"a": 4.479, "c": 6.344}, "sites": [["Li", "2g", 0, 0.5, 0.2624], ["Hf", "1a", 0, 0, 0], ["Ti", "1c", 0.5, 0.5, 0.5], ["Rh", "2g", 0, 0.5, 0.7448], ["Sn", "1b", 0.5, 0.5, 0], ["Sn", "1d", 0, 0, 0.5]], "relaxed_in": "r²SCAN", "starting_structure": "a calculated one from the Open Quantum Materials Database"}, "ground_state": {"method": "r²SCAN", "program": "dft", "energy_above_hull_meV_per_atom": 0, "magnetic_order": "none"}, "notes_on_the_results": {"notes": ["Without the coupling, the conduction edge at M has three levels within 69 meV. With it, the second pair of levels there lies 46 meV higher than the first, and the third 103 meV higher. The closest fit to one threefold level has a split-off energy of 64 meV, with the reverse of the coupling's sign in p orbitals. That doesn't count as a value, since without the coupling another level lies only 255 meV beyond them, and may be among those pairs.", "Without the coupling, the valence edge isn't a threefold level that lies clear of the other bands, so it gets no split-off energy.", "Spins at the valence edge: the band's two branches lie 38 meV apart. The edge is a valley away from the k-points at which time reversal makes them meet, so it has no linear coefficient. Of such points the band comes nearest to the edge at R, 13 meV lower, near which its branches part by 2αk, with α of 0.11 eV Å along [1 0 0], under 0.05 along [0 1 0], and next to nothing at right angles to both.", "Spins at the conduction edge: the band's two branches lie within 1 meV of each other. Near M they have no splitting that is linear in k, or one with a coefficient under 0.05 eV Å. The fit gives about 0.031, which is too small to be resolved here."]}, "run_times": {"this_property": ["r²SCAN+SOC single point with band energies (8 atoms, 72 k-points, with a search for the band edges over many further k-points): 17 s on 16 vCPUs (Intel Xeon)."]}}